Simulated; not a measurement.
{"formula": "C4H7ClN2Na2O4S", "space_group": "Imma", "property": "Seebeck coefficient against doping and temperature", "of": {"carriers": "electrons"}, "method": {"name": "Boltzmann equation at a constant relaxation time, on HSE06's bands with spin–orbit coupling, as our own script fitted them to its levels and r²SCAN's", "program": "The DFT code and BoltzTraP2 26.3.1", "known_error": "In our only tests with gaps over 1 eV in r²SCAN, on three oxides and TiCoSb, whose gaps reach 2.2 eV, it fell short of all 14 measured coefficients, typically by a third. Our checks add no k-points between the lines that a note describes, so a value can occasionally be off by several times what they show, above all where many bands cross near an edge, as in a supercell."}, "notes": ["Each mass is that of one parabolic band with as many electrons and the same conductivity or Seebeck coefficient.", "While one sign of carrier conducts, the coefficient depends on how the relaxation time changes with energy, and not on its length. The second set of values has scattering in proportion to the density of states, which in doped crystals missed measurements by more, nearly always falling short, and sometimes had the wrong sign.", "The highest power factor is sought among the dopings of 10¹⁷ to 10²¹ per cm³ that give the coefficient the carriers' own sign, and leave the Fermi level within 0.5 eV of the gap.", "Doping only moves the Fermi level in the static crystal's bands, which is crude at 10²¹ per cm³. Phonon drag and polarons are left out, and whether the crystal can be so doped or so heated isn't calculated.", "The remaining notes are on the crystal's structure and ground state.", "The gap in r²SCAN+rVV10 is typically 20 to 30% too narrow, by our tests."], "caution": "Some of these results are doubtful; see the notes after them.", "values": {"net_doping_per_cm3": [1e+18, 1e+19, 1e+20, 1e+21], "seebeck_coefficient_microvolt_per_K": {"300 K": [-618, -420, -222, -54], "600 K": [-679, -480, -282, -92], "900 K": [-710, -512, -313, -115]}, "seebeck_coefficient_with_scattering_by_density_of_states_microvolt_per_K": {"300 K": [-610, -412, -213, -40], "600 K": [-663, -464, -266, -72], "900 K": [-694, -495, -297, -100]}, "seebeck_coefficient_by_axis_microvolt_per_K": {"a": {"300 K": [-623, -425, -227, -68], "600 K": [-694, -496, -298, -117], "900 K": [-733, -535, -337, -144]}, "b": {"300 K": [null, null, null, null], "600 K": [null, null, null, null], "900 K": [null, null, null, null]}, "c": {"300 K": [-616, -418, -220, -47], "600 K": [-671, -473, -274, -77], "900 K": [-697, -498, -299, -95]}}, "conductivity_over_relaxation_time_1e18_per_ohm_m_s": {"300 K": [0.014, 0.14, 1.4, 11], "600 K": [0.012, 0.12, 1.2, 11], "900 K": [0.011, 0.11, 1.1, 9.2]}, "conductivity_over_relaxation_time_by_axis_1e18_per_ohm_m_s": {"a": {"300 K": [0.013, 0.13, 1.3, 12], "600 K": [0.012, 0.12, 1.2, 12], "900 K": [0.012, 0.12, 1.2, 11]}, "b": {"300 K": [null, null, null, null], "600 K": [null, null, null, null], "900 K": [null, null, null, null]}, "c": {"300 K": [0.028, 0.28, 2.8, 23], "600 K": [0.025, 0.25, 2.4, 20], "900 K": [0.021, 0.21, 2.0, 16]}}, "fermi_level_above_the_conduction_band_bottom_eV": {"300 K": [-0.13, -0.07, -0.01, 0.13], "600 K": [-0.31, -0.19, -0.06, 0.12], "900 K": [-0.5, -0.32, -0.14, 0.09]}, "conductivity_mass_in_electron_masses": {"300 K": [2.1, 2.1, 2.1, 2.5], "600 K": [2.3, 2.3, 2.3, 2.7], "900 K": [2.6, 2.6, 2.6, 3.0]}, "seebeck_mass_in_electron_masses": {"300 K": [2.6, 2.6, 2.5, 1.8], "600 K": [2.1, 2.1, 2.0, 1.6], "900 K": [1.8, 1.8, 1.8, 1.4]}, "highest_power_factor_over_relaxation_time_1e10_W_per_m_K2_s": {"300 K": 7.1, "600 K": 13, "900 K": 15}, "doping_at_that_power_factor_per_cm3": {"300 K": 2e+20, "600 K": 4e+20, "900 K": 4e+20}, "seebeck_coefficient_at_that_power_factor_microvolt_per_K": {"300 K": -170, "600 K": -175, "900 K": -184}, "gap_of_these_bands_eV": 3.85}, "structure": {"cell": {"a": 6.419, "b": 16.696, "c": 8.745}, "sites": [["Na", "8g", 0.25, 0.0061, 0.25], ["C", "4e", 0, 0.25, 0.0371], ["C", "4e", 0, 0.25, 0.3585], ["C", "8h", 0, 0.1773, 0.279], ["O", "8h", 0, 0.0812, 0.6475], ["O", "8h", 0, 0.1078, 0.3363], ["N", "8h", 0, 0.1816, 0.1198], ["H", "4e", 0, 0.25, 0.4821], ["H", "8h", 0, 0.0964, 0.539], ["H", "8h", 0, 0.1307, 0.7064], ["H", "8h", 0, 0.1284, 0.0616], ["S", "4e", 0, 0.25, 0.8459], ["Cl", "4a", 0, 0, 0]], "relaxed_in": "r²SCAN+rVV10", "starting_structure": "a measured one from the Crystallography Open Database"}, "ground_state": {"method": "r²SCAN+rVV10", "program": "dft", "energy_above_hull_meV_per_atom": 73, "magnetic_order": "none"}, "notes_on_the_results": {"notes": ["The bands are r²SCAN's, corrected by a fit to HSE06's own levels at 34 k-points. Near the edges the fit misses a point that is left out of it by about 2 meV, on average.", "The bands have a gap of 3.85 eV, against a gap of 3.15 eV in r²SCAN with spin–orbit coupling.", "Within 0.3 eV of their bottom, the conduction bands have minima at the zone-boundary point k = (0, 1, 0) (one valley) and at the zone-boundary point k = (0.5, 0.5, 0.5) (one valley, 0.29 eV higher). Here k is in the reciprocal axes of the conventional cell. Valleys with a barrier of under 15 meV between them count as one. Where two bands cross, the interpolation can make the crossing look like a valley.", "The sums count the calculated bands' states within 1.2 eV of the band edges, with BoltzTraP2's limit on the Fermi function's argument (fd._FD_XMAX) set to 60. For the second set, our script finds the mean squared velocity at each energy in bins of 0.005 meV, on up to eight randomly shifted k-meshes.", "BoltzTraP2 interpolated the bands from 164 k-points that symmetry leaves distinct, and misses further points near the edges by about 1 meV. The crystal's lattice planes lie up to 8.3 Å apart, so each k-point near a band edge was put on a line of 16 across the zone, at right angles to those planes. As a check, the sums were repeated with lines of half as many, and with a Fourier series that is smoother from one line to the next, each time with other random shifts. That changes the given tables of Seebeck coefficients and conductivities by 4% or less, with a coefficient's size taken as at least 86 μV/K and at most 500. Any that it changes by over 5%, or doesn't give, is null, as is an axis's coefficient wherever its conductivity is. So is any mass or power factor that rests on one, or itself changes by over 10%, or whose best doping isn't settled. The values along an axis are null wherever it conducts under 2% as well as the best, since the fit's errors of a few meV can exceed the bands' own dispersion along it.", "The values without an axis are for grains of all orientations side by side. It can conduct under 5% as well along b as it does at best, so the coefficient there is of little use."]}, "run_times": {"this_property": ["r²SCAN single point (42 atoms, 24 k-points): 13 s on 4 vCPUs (AMD EPYC).", "r²SCAN single point (42 atoms, 96 k-points): 10 s on 16 vCPUs (AMD EPYC).", "r²SCAN single point with band energies (42 atoms, 24 k-points, bands at 46 k-points): 16 s on 16 vCPUs (AMD EPYC).", "r²SCAN single point with band energies (42 atoms, 24 k-points, bands at 4 k-points): 13 s on 4 vCPUs (AMD EPYC).", "r²SCAN+SOC single point with band energies, 3 runs (42 atoms, 24 k-points): from 16 s (bands at 4 k-points) to 1.9 min (bands at 80 k-points) on 16 vCPUs, summing to 2.8 min.", "Gaussian-process model of a hybrid's correction to the bands, 3 runs: 1 s each on 4 vCPUs (AMD EPYC), summing to 3 s.", "HSE06+SOC single point with band energies, 3 runs (42 atoms, 9 k-points, light settings): from 1.9 min (bands at 12 k-points) to 3.0 min (bands at 9 k-points) on 32 vCPUs (Intel Xeon), summing to 7.1 min.", "r²SCAN+SOC single point with band energies, 2 runs (42 atoms, 24 k-points, bands at 48 k-points): 1.8 to 2.3 min each on 16 vCPUs (Intel Xeon).", "BoltzTraP2, band interpolation and Boltzmann transport, 3 runs (42 atoms, 9 bands): from 9 s (86 irreducible k-points) to 10 s (164 irreducible k-points) on 4 vCPUs (AMD EPYC), summing to 29 s.", "BoltzTraP2, band interpolation and search for valleys (42 atoms, 9 bands, 74 irreducible k-points): 2 s on 4 vCPUs (AMD EPYC).", "Together these used 5.8 vCPU-hours."]}}